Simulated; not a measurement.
{"formula": "CaCoF6", "space_group": "R-3", "property": "infrared spectrum", "method": {"name": "r²SCAN+U (U = 2.3 eV on Co), from the harmonic vibrations at Γ and the Born charges, with those charges from Berry phases, and with the electronic permittivity in HSE06", "program": "dft", "known_error": "In our tests of r²SCAN on 200 measured infrared and Raman lines of 41 crystals, half of the frequencies were within 1.6% and nine in ten within 7%, soft ones worst, but no intensity was compared with a measurement; none of those tests was on a magnet."}, "notes": ["In our tests HSE06's electronic permittivity was 5% below the measured one in MnO, and 7 to 25% below PBEsol+U's in four oxides.", "By symmetry, the optical modes are 3Ag + 3Eg, seen in Raman spectra alone; and 4Au + 4Eu, seen in infrared spectra alone.", "Only a few kinds of bond are examined in naming a mode's motion, so it may also stretch others.", "The lines are at their harmonic, transverse frequencies. Stability away from Γ wasn't calculated. Intensities are areas, averaged over directions and for a mole of the formula as it's written. A relative one has the largest as 100, and is null where symmetry forbids the line. Brackets give the direction of the field that is absorbed. Only the main shares of the kinetic energy are given.", "The remaining notes are on the crystal's structure and ground state.", "In our tests on five chlorides and bromides, the gap in r²SCAN with a U was up to 1.5 eV too narrow. We have tested no fluoride, whose gap may be several eV too narrow.", "r²SCAN+U can choose the wrong magnetic order, or give one to a crystal that really has none."], "caution": "The crystal's structure or ground state is in some doubt; see the notes after the results.", "values": {"infrared_active_lines": 8, "strongest_line_cm-1": 623, "its_intensity_km_per_mol": 1010, "total_intensity_km_per_mol": 2315, "highest_polar_longitudinal_frequency_cm-1": 706, "lines": [{"frequency_cm-1": 117, "symmetry": "Eg", "relative_intensity": null, "raman_active": true, "kinetic_energy": "F 100%", "motion": "turns CoF₆ groups"}, {"frequency_cm-1": 173, "symmetry": "Ag", "relative_intensity": null, "raman_active": true, "kinetic_energy": "F 100%", "motion": "turns CoF₆ groups"}, {"frequency_cm-1": 180, "symmetry": "Eu (⊥ c)", "relative_intensity": 19, "raman_active": false, "kinetic_energy": "F 57%, Ca 41%"}, {"frequency_cm-1": 186, "symmetry": "Au (∥ c)", "relative_intensity": 16, "raman_active": false, "kinetic_energy": "Ca 58%, F 41%"}, {"frequency_cm-1": 243, "symmetry": "Eu (⊥ c)", "relative_intensity": 15, "raman_active": false, "kinetic_energy": "F 59%, Ca 33%", "motion": "bends CoF₆ groups"}, {"frequency_cm-1": 303, "symmetry": "Ag", "relative_intensity": null, "raman_active": true, "kinetic_energy": "F 100%", "motion": "bends CoF₆ groups"}, {"frequency_cm-1": 307, "symmetry": "Au (∥ c)", "relative_intensity": 10, "raman_active": false, "kinetic_energy": "F 87%", "motion": "bends CoF₆ groups"}, {"frequency_cm-1": 315, "symmetry": "Eg", "relative_intensity": null, "raman_active": true, "kinetic_energy": "F 100%", "motion": "bends CoF₆ groups"}, {"frequency_cm-1": 339, "symmetry": "Au (∥ c)", "relative_intensity": 5, "raman_active": false, "kinetic_energy": "F 61%, Co 23%, Ca 16%", "motion": "bends CoF₆ groups"}, {"frequency_cm-1": 373, "symmetry": "Eu (⊥ c)", "relative_intensity": 12, "raman_active": false, "kinetic_energy": "F 75%, Co 17%", "motion": "bends CoF₆ groups"}, {"frequency_cm-1": 492, "symmetry": "Eg", "relative_intensity": null, "raman_active": true, "kinetic_energy": "F 100%", "motion": "stretches Co–F antisymmetrically"}, {"frequency_cm-1": 610, "symmetry": "Ag", "relative_intensity": null, "raman_active": true, "kinetic_energy": "F 100%", "motion": "stretches Co–F symmetrically"}, {"frequency_cm-1": 611, "symmetry": "Au (∥ c)", "relative_intensity": 52, "raman_active": false, "kinetic_energy": "F 58%, Co 42%", "motion": "stretches Co–F antisymmetrically"}, {"frequency_cm-1": 623, "symmetry": "Eu (⊥ c)", "relative_intensity": 100, "raman_active": false, "kinetic_energy": "F 54%, Co 46%", "motion": "stretches Co–F antisymmetrically"}]}, "structure": {"cell": {"a": 5.105, "c": 13.934}, "sites": [["Ca", "3a", 0, 0, 0], ["Co", "3b", 0, 0, 0.5], ["F", "18f", -0.0097, 0.2807, 0.5737]], "relaxed_in": "r²SCAN+U (U = 2.3 eV on Co)", "starting_structure": "a calculated one from the Materials Project"}, "ground_state": {"method": "r²SCAN+U", "program": "dft", "energy_above_hull_meV_per_atom": 0, "magnetic_order": "ferromagnetic", "kind_of_order_is_decided_in_this_method": false}, "notes_on_the_results": {"notes": ["The Born charges, as means over directions and each element's atoms, are 2.72 for Ca, 3.06 for Co and −0.96 for F. A line's dipole needn't follow from the mean Born charges, since their principal values run from −1.93 to −0.45 for F.", "The remaining notes are on the crystal's structure and ground state.", "The magnetic order is undecided, since the lowest states are too close to rank with confidence.", "The gap depends on the order: in r²SCAN+U and on the same k-points, another state, with opposed spins and no net moment, has a gap that is 0.14 eV wider."]}, "run_times": {"this_property": ["r²SCAN+U finite-difference Γ-point phonons with their ground state (8 atoms, 162 k-points, spin-polarised): 2.0 min on 16 vCPUs (Intel Xeon).", "r²SCAN+U single point with Berry-phase polarisation (8 atoms, 6×6×6 k-mesh, spin-polarised): 20 s on 4 vCPUs (Intel Xeon).", "r²SCAN+U single point with Berry-phase polarisation, 8 runs (8 atoms, 6×6×6 k-mesh, spin-polarised): 8 to 36 s each on 16 vCPUs, summing to 3.0 min.", "HSE06 single point (8 atoms, 50 k-points, spin-polarised): 48 s on 16 vCPUs (Intel Xeon).", "HSE06 DFPT permittivity and Born charges with their ground state (8 atoms, 50 k-points, further k-points of its own for the field's response, spin-polarised): 69 s on 16 vCPUs (AMD EPYC).", "Together these used 1.9 vCPU-hours."]}}